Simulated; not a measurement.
{"formula": "Na3PS4", "space_group": "I-43m", "property": "second-order optical susceptibility", "method": {"name": "r²SCAN perturbation theory to third order, for the electrons at low frequency with the ions held", "program": "The DFT code, with our own scripts for the figures over directions", "known_error": "In our tests on 17 crystals with gaps over 1.5 eV in r²SCAN, a main entry was typically 15% from the one measured with infrared light and at worst 3 times it, in NaNO₂, and small entries were far rougher."}, "notes": ["The response has local fields but no excitons, and keeps r²SCAN's own gap, which is about 2.7 eV on its k-mesh, though a mesh can miss the band edges.", "d is half of χ⁽²⁾, in Voigt's notation with x, y and z along a, b and c. Symmetry, and Kleinman's at low frequency, gives the entries that aren't listed, and all change sign in the inverted crystal.", "A powder's d is Kurtz and Perry's root mean square over orientations, which ignores phase matching. The largest d is a size, without its sign.", "A direction in square brackets is a lattice vector's.", "The remaining notes are on the crystal's structure and ground state.", "The gap in r²SCAN is typically 20 to 30% too narrow, by our tests."], "structure": {"cell": {"a": 6.977}, "sites": [["Na", "6b", 0, 0.5, 0.5], ["P", "2a", 0, 0, 0], ["S", "8c", 0.1705, 0.1705, 0.1705]], "relaxed_in": "r²SCAN", "starting_structure": "a calculated one from the Open Quantum Materials Database"}, "values": {"powder_d_pm_per_V": 8.38, "largest_d_with_pump_and_harmonic_polarised_alike_pm_per_V": 11.4, "light_polarised_for_that_d": "along [111]", "d_pm_per_V": {"d14": 9.91}, "refractive_index": 1.978, "miller_ratio_pm_per_V": 0.34}, "ground_state": {"method": "r²SCAN", "program": "dft", "energy_above_hull_meV_per_atom": 6, "magnetic_order": "none"}, "notes_on_the_results": {"notes": ["Miller's ratio is the powder's d over the cube of the mean linear susceptibility. The run bounds its own numerical error at 0.01 pm/V in an entry of d.", "The remaining notes are on the crystal's structure and ground state.", "The crystal lies 6 meV per atom above another structure of this formula, a measured one (COD 7229732) in space group P-42_1c."]}, "run_times": {"this_property": ["r²SCAN DFPT Raman tensors and χ⁽²⁾ with their ground state (8 atoms, 4×4×4 k-mesh, further k-points of its own for the field's response): 18 s on 16 vCPUs (Intel Xeon)."]}}